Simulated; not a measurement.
{"formula": "CsMgPO4·6H2O", "space_group": "P6_3mc", "property": "band gap", "method": {"name": "HSE06, without phonons or spin–orbit coupling, but for the values that name the coupling", "program": "dft"}, "values": {"band_gap_eV": 6.81, "gap_type": "direct", "valence_top_at": "Γ", "conduction_bottom_at": "Γ", "least_direct_gap_eV": 6.81, "band_gap_with_spin_orbit_eV": 6.81}, "structure": {"cell": {"a": 6.8, "c": 12.026}, "sites": [["Cs", "2b", "1/3", "2/3", -0.0049], ["Mg", "2b", "1/3", "2/3", 0.3807], ["H", "6c", 0.116, 0.884, 0.4264], ["H", "6c", 0.1626, 0.8374, 0.5516], ["H", "12d", 0.0195, 0.393, 0.7439], ["P", "2a", 0, 0, 0.2219], ["O", "2a", 0, 0, 0.3503], ["O", "6c", 0.124, 0.876, 0.6805], ["O", "6c", 0.186, 0.814, 0.4722], ["O", "6c", 0.4801, 0.5199, 0.2838]], "relaxed_in": "r²SCAN+rVV10", "starting_structure": "a measured one from the Crystallography Open Database"}, "ground_state": {"method": "r²SCAN+rVV10", "program": "dft", "energy_above_hull_meV_per_atom": 0, "band_gap_eV": 5.57, "magnetic_order": "none"}, "notes_on_the_results": {"notes": ["The valence bands are as high at M, to within 0.01 eV.", "Spin–orbit coupling doesn't change the gap in r²SCAN on this structure, and so is taken not to change HSE06's."], "on_the_method": {"known_error": "In our tests on 19 crystals other than halides to which it gave over 6 eV, HSE06 missed the measured gap, mostly an edge of absorption, by 0.65 eV on average, and was usually too narrow."}}, "run_times": {"this_property": ["HSE06 single point with band energies (50 atoms, 18 k-points, bands at 2 k-points): 33 s on 16 vCPUs (AMD EPYC).", "r²SCAN single point (50 atoms, 32 k-points): 19 s on 4 vCPUs (AMD EPYC).", "r²SCAN single point (50 atoms, 108 k-points): 15 s on 16 vCPUs (AMD EPYC).", "r²SCAN single point with band energies, 2 runs (50 atoms, 32 k-points): 11 s (bands at 21 k-points) and 11 s (bands at 8 k-points) on 16 vCPUs (AMD EPYC).", "r²SCAN+SOC single point with band energies (50 atoms, 32 k-points, with a search for the band edges over many further k-points): 75 s on 16 vCPUs (AMD EPYC).", "Together these used 40 vCPU-minutes.", "Of these, the runs added for a study of the band edges with spin–orbit coupling (methods run: r²SCAN, r²SCAN+SOC) used 31 vCPU-minutes.", "A calculation may also rest on runs that weren't added for it."]}}